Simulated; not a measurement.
{"formula": "Ag2ZnSnTe3S", "space_group": "Cm", "property": "orbital make-up of the electronic states", "method": {"name": "r²SCAN+rVV10, with Löwdin's projections of the states", "program": "our DFT code", "known_error": "In our tests on 61 crystals, our DFT code and VASP agreed within 0.05 eV on a centre and 1 point on a share nine times in ten, but another choice of orbitals often changes a share by 10 to 60% of itself, and typically moves a centre by 0.1 eV, or by 0.3 for an early metal's d and 0.7 for a metal's p."}, "notes": ["Our DFT code projects the states on free atoms' orbitals, made orthogonal by Löwdin's method, and our own script averages over energy, so counts and shares are approximate.", "A shell's centre is the mean energy of the middle 80% of its filled states, over all its element's atoms, and its marks are the means around their 10% and 90% points. Its count includes its share of the bonds, so a formally empty shell has one too.", "In our tests against measurement (in arXiv:1505.05245 and arXiv:2007.11150), r²SCAN put the d states of Zn and Cd 1.6 to 3.2 eV too high.", "Energies are from the Fermi level, and states are counted down to −12 eV, or −17 for Zn 3d, Sn 5s, Sn 5p, Te 5s, Te 5p and S 3p. A shell may have gaps between its marks, so its centre is a mean and needn't be a level. Weight in a distant band can pull a mark far out, and the centre too.", "Densities of states are of both spins, and are converged to about 5%, except beside narrow peaks and in dips. Those at the Fermi level are averaged over about 0.1 eV, so beside a steep edge they take in its tail.", "The rest of the states lies in shells that aren't named, such as most elements' outer s, or in no orbital, as between the atoms. Most metals' empty p shells aren't projected on, so their neighbours' counts and shares take in part of that weight.", "These states are calculated without spin–orbit coupling, which would split Sn 5p and Te 5p.", "The remaining notes are on the crystal's structure and ground state.", "r²SCAN+rVV10 puts Cu's and Ag's filled d levels too high, so such a compound's gap is typically 0.6 to 1.1 eV too narrow, and can close."], "structure": {"cell": {"a": 8.418, "b": 8.656, "c": 7.628, "beta": 123.26}, "sites": [["Ag", "4b", 0, 0.2216, 0], ["Zn", "2a", 0.4659, 0, 0.4602], ["Sn", "2a", 0.9992, 0, 0.4731], ["Te", "2a", 0.6027, 0, 0.2151], ["Te", "4b", 0.1098, 0.262, 0.721], ["S", "2a", 0.1317, 0, 0.2521]], "relaxed_in": "r²SCAN+rVV10", "starting_structure": "a calculated one from the Open Quantum Materials Database"}, "values": {"filled_shells": {"Ag 4d": {"electrons_per_atom": 9.9, "centre_eV": -4.08, "lower_mark_eV": -5.0, "upper_mark_eV": -2.3}, "Zn 3d": {"electrons_per_atom": 10.0, "centre_eV": -7.45, "lower_mark_eV": -7.7, "upper_mark_eV": -7.2}, "Sn 5s": {"electrons_per_atom": 1.4, "centre_eV": -8.58, "lower_mark_eV": -12.9, "upper_mark_eV": -5.5}, "Sn 5p": {"electrons_per_atom": 2.1, "centre_eV": null, "lower_mark_eV": null, "upper_mark_eV": -2.3}, "Te 5s": {"electrons_per_atom": 1.8, "centre_eV": -11.6, "lower_mark_eV": -12.2, "upper_mark_eV": -7.5}, "Te 5p": {"electrons_per_atom": 4.6, "centre_eV": -2.93, "lower_mark_eV": -5.5, "upper_mark_eV": -0.8}, "S 3p": {"electrons_per_atom": 4.9, "centre_eV": -3.91, "lower_mark_eV": -6.5, "upper_mark_eV": -1.5}}, "states_at_the_fermi_level_per_eV_per_atom": 0.006, "mean_states_per_eV_per_atom_in_ranges_from_the_fermi_level": {"−1.5 to 0 eV": 0.4, "−0.3 to 0 eV": 0.14, "0 to 0.3 eV": 0.008, "0 to 1.5 eV": 0.17}, "shares_at_the_fermi_level_percent": {"Te 5p": 75, "Ag 4d": 14, "S 3p": 6, "Sn 5s": 1, "Sn 5p": 1, "Te 5s": 1, "Zn 3d": 1, "the rest": 3}, "states_at_the_fermi_level_per_eV_per_atom_of_its_element": {"Ag 4d": 0.003, "Zn 3d": 0.0, "Sn 5s": 0.001, "Sn 5p": 0.0, "Te 5s": 0.0, "Te 5p": 0.012, "S 3p": 0.003}}, "ground_state": {"method": "r²SCAN+rVV10", "program": "our DFT code", "energy_above_hull_meV_per_atom": 100, "magnetic_order": "none"}, "notes_on_the_results": {"notes": ["Part of Sn 5p lies far down, among the s bands, which pull its lower mark down to −12.1 eV, and can pull its centre too, which comes out at −5.18 eV, so neither is given as a value.", "Within 1.5 eV of the Fermi level the density of states, per eV and atom and averaged over about 0.1 eV, is highest (0.60) at the lower end of that range. Within 1.5 eV of the Fermi level it is lowest (0.003) at +0.05 eV."]}, "run_times": {"this_property": ["Our DFT code, r²SCAN+rVV10 single point with density of states (8 atoms, 294 k-points, 1,584-point k-mesh for the density of states): 61 s on 16 vCPUs (AMD EPYC)."]}}